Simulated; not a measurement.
{"formula": "Ba3Y2O6", "space_group": "I4/mmm", "property": "point defect", "of": {"defect": "interstitial O"}, "method": {"name": "r²SCAN supercell at one k-point, searched from several starting structures in PBEsol, relaxed in VASP, given its energies by single points in our DFT code, corrected for its size, and set against HSE06's band edges", "program": "VASP 6.6.1 for the supercells' structures, with our DFT code for their energies, our DFT code for the band edges and the permittivity, and pydefect 0.10.1 for the correction", "known_error": "This sort of defect wasn't checked systematically, but donors' levels deeper than 0.1 eV were 0.4 eV from measured ones on average, and anion vacancies' 0.6 eV; formation energies were 0.5 eV off for Schottky and Frenkel pairs, nearly all in halides, and a like calculation of neutral oxygen vacancies was 0.8 eV off. All those tests but the oxygen vacancies' had VASP's energies for the supercells, and not our DFT code's. The cells weren't relaxed again in our DFT code, which would usually change the energies only slightly."}, "notes": ["Charges from 0 to −2 were calculated, in a supercell of 55 atoms whose images lie 9.8 Å apart. There, at one mean-value k-point, away from Γ, VASP relaxed ten defect structures with PBEsol, and then, with r²SCAN, the best at each charge that the defect held. A relaxation stops, often at its first step in the second functional, once it is predicted to gain under 4 meV more in the first or 8 meV in the second, and that gain is counted. One that runs out of steps may have up to 50 meV left. The size correction (after Kumagai and Oba) uses a static permittivity of 21 to 59 by axis.", "Only its likeliest places were calculated, so a lower one may have been missed. Only the nearest neighbours are listed, so longer bonds may be left out. HSE06 often makes so wide a gap too narrow, by a few tenths of an eV or, in the widest, by over 2 eV, so levels may lie further from one edge or both than is given, and one just inside the true gap may be missed. The edges' error also passes into the formation energies of charged states, and of those with a shallow or localised carrier.", "The remaining notes are on the crystal's structure and ground state.", "The gap in r²SCAN is typically 20 to 30% too narrow, by our tests."], "caution": "Some of these results are doubtful; see the notes after them.", "structure": {"cell": {"a": 4.374, "c": 21.475}, "sites": [["Ba", "2a", 0, 0, 0], ["Ba", "4e", 0, 0, 0.1828], ["Y", "4e", 0, 0, 0.3987], ["O", "4e", 0, 0, 0.3001], ["O", "8g", 0, 0.5, 0.0826]], "relaxed_in": "r²SCAN", "starting_structure": "a calculated one from the Materials Project"}, "values": {"host_band_gap_eV": 3.99, "stable_charges": [0, -2], "further_charges_may_be_stable": true, "transition_levels": [{"charges": "0/-2", "above_valence_band_eV": 1.18, "below_conduction_band_eV": 2.81}], "formation_energy_with_fermi_level_at_valence_band_top_eV": {"0": 0.56, "-2": 2.92}, "formation_energy_with_fermi_level_in_mid_gap_eV": -1.07, "growth_for_these_energies": {"favours_the_defect": "most", "chemical_potentials_from_elements_at_0_K_eV": {"O": -1.1}, "in_equilibrium_with": ["the phases into which the crystal would decompose, in its place", "O₂ gas at 1000 K and 1 bar"]}, "opposite_growth": {"chemical_potentials_from_elements_at_0_K_eV": {"O": -5.46}, "in_equilibrium_with": ["the phases into which the crystal would decompose, in its place", "solid BaO from the Materials Project", "solid Ba₂O from our own calculations"], "adds_to_formation_energy_eV": 4.36}}, "ground_state": {"method": "r²SCAN", "program": "our DFT code", "energy_above_hull_meV_per_atom": 48, "magnetic_order": "none"}, "notes_on_the_results": {"notes": ["Aligned by the mean electrostatic potential, HSE06's valence-band top lies 0.74 eV below r²SCAN's, and its conduction-band bottom 0.34 eV above r²SCAN's, whose gap is 2.91 eV with the supercell's settings. Unless it is said below, a deep level stays put while those edges move, so its depth changes by that edge's shift.", "The formation energies and levels are from single points in our DFT code with r²SCAN, at the same k-point, on the structures that VASP relaxed: the perfect cell's and the defect's at charges of 0, −1 and −2, and also as the trapped hole distorts it. The elements' energies are our DFT code's too, as the chemical potentials are. The structures, the spins, the orbitals that decide which states count and the relaxation that follows a capture are VASP's. So are r²SCAN's own gap and band edges above.", "The level (0/−2) takes more than one electron at once (negative U), and there the charge −1 lies 0.20 eV higher with its hole self-trapped (and its self-interaction taken out).", "At a charge of −2, it has 2 Y at 2.15 Å and 2 Ba at 2.71 to 2.86 Å. At a charge of 0, it has 1 O at 1.51 Å, and one O atom has moved 0.8 Å away from it.", "These energies put the crystal 48 meV per atom above its competing phases of other formulas, so it is taken as level with them, which narrows the chemical potentials' range or fixes them. From its element at 0 K, whatever else that would form, it costs 1.10 eV less.", "The following capture's numbers are only for information, and aren't settled, since one of its two states is never stable. At a charge of −1 the defect can capture an electron from the conduction-band bottom, which frees 3.01 eV. The atoms then move, by 6.2 amu^½ Å in mass-weighted distance, and give 1.39 eV to phonons, so the emission peaks at 1.62 eV. Of that relaxation, 0.46 eV is the correction for the cell's size, mostly for the ions' polarisation beyond it. The motion and its forces are only those within the cell. By the forces that set off that motion, the phonons' mean energy is 49 meV, and so the Huang–Rhys factor is 28. That makes the band 0.61 eV wide at half its height in the cold, and 0.72 eV at 300 K. The two states' parabolas cross 0.47 eV up, which is the classical barrier to capture without light. Any error in HSE06's gap passes into these energies. This capture is at the level (−1/−2), 0.98 eV above the valence-band top and 3.01 eV below the conduction-band bottom. That isn't among the levels above, since the state at a charge of −1 misses being stable by 0.20 eV where it comes nearest. In that state the hole traps itself. It is shared by two O, which close from 3.02 to 2.40 Å and hold 42% and 33% of its orbital.", "No run was made at a positive charge, since the search stops where PBEsol shows no level of the defect's own for more holes, so such a state isn't ruled out.", "With the Fermi level at the valence-band top, the formation energy is 1.94 eV at a charge of −1. By these runs that charge is never stable.", "O₂ is taken as no richer than at 1000 K and 1 bar, and all else is at 0 K. With the Fermi level less than 2.53 eV below the conduction-band bottom its energy is below zero, so it would form until it had pushed the Fermi level back.", "The remaining notes are on the crystal's structure and ground state.", "Learned potentials relaxed some other structures of this formula and put them higher, and DFT didn't calculate them, so one may still be lower."]}, "run_times": {"this_property": ["Our DFT code, r²SCAN single point, 6 runs: from 3 s (11 atoms, 64 k-points) to 58 s (56 atoms, 1 k-point, charged cell) on 4 vCPUs, summing to 3.0 min.", "Our DFT code, HSE06 single point (11 atoms, 64 k-points): 11 min on 16 vCPUs (AMD EPYC).", "Our DFT code, r²SCAN single point with band energies (11 atoms, 147 k-points, bands at 4 k-points): 9 s on 4 vCPUs (AMD EPYC).", "Our DFT code, r²SCAN DFPT Γ-point phonons, permittivity and Born charges with their ground state (11 atoms, 72 k-points, further k-points of its own for the field's response): 20 s on 16 vCPUs (AMD EPYC).", "pydefect, finite-size charge corrections, 14 runs: 2 to 6 s each on 4 vCPUs (AMD EPYC), summing to 54 s.", "Our DFT code, r²SCAN single point with band energies (11 atoms, 147 k-points, bands at 15 k-points): 18 s on 4 vCPUs (Intel Xeon).", "Its runs, timed or not, include those on the perfect crystal, and any on an element, but not those behind its hull of competing phases."]}}